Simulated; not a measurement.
{"formula": "Sr2YBiO6", "space_group": "Fm-3m", "property": "effective masses", "method": {"name": "r²SCAN without spin–orbit coupling or phonons, as the bare bands' conductivity masses, averaged over each edge's carriers at 300 K", "program": "The DFT code and BoltzTraP2 26.3.1", "known_error": "In our tests against HSE06 with spin–orbit coupling, r²SCAN's mean masses were 8% off for the electrons of 12 semiconductors and 13% off for the holes of nine, which were mostly too light."}, "notes": ["The distance to the next band is the least at one k-point, among the states within 0.1 eV of the edge.", "Spin–orbit coupling on its heavy atoms can change the masses markedly.", "The remaining notes are on the crystal's structure and ground state.", "The gap in r²SCAN is typically 20 to 30% too narrow, by our tests."], "values": {"electron_mass_mₑ": 0.46, "electron_density_of_states_mass_mₑ": 0.6, "effective_density_of_conduction_states_at_300_K_per_cm3": 1.2e+19, "conduction_bottom_at": "Γ", "distance_to_the_next_conduction_band_eV": 2.41, "hole_mass_mₑ": 2.1, "hole_density_of_states_mass_mₑ": 6.4, "effective_density_of_valence_states_at_300_K_per_cm3": 4.1e+20, "valence_top_at": "Γ", "distance_to_the_next_valence_band_eV": 0.0}, "structure": {"cell": {"a": 8.49}, "sites": [["Sr", "8c", 0.25, 0.25, 0.25], ["Y", "4a", 0, 0, 0], ["Bi", "4b", 0.5, 0.5, 0.5], ["O", "24e", 0.2569, 0, 0]], "relaxed_in": "r²SCAN", "starting_structure": "a calculated one from the Materials Project"}, "ground_state": {"method": "r²SCAN", "program": "dft", "energy_above_hull_meV_per_atom": 93, "magnetic_order": "none"}, "notes_on_the_results": {"notes": ["Three bands meet at the valence top, to within 5 meV.", "The remaining notes are on the crystal's structure and ground state.", "The crystal lies 93 meV per atom above another structure of this formula, one built by analogy with a form of Sr₂DyBiO₆, in space group P2_1/c."]}, "run_times": {"this_property": ["r²SCAN single point with band energies, 3 runs (10 atoms, 4×4×4 k-mesh): from 6 s (bands at 10 k-points) to 16 s (bands at 108 k-points) on 4 vCPUs (Intel Xeon), summing to 29 s.", "r²SCAN single point with band energies, 3 runs (10 atoms, 4×4×4 k-mesh): from 9 s to 10 s (both of those: bands at 320 k-points) on 16 vCPUs (Intel Xeon), summing to 29 s.", "BoltzTraP2, band interpolation and Boltzmann transport (10 atoms, 5 bands, 333 irreducible k-points): 12 s on 4 vCPUs (Intel Xeon).", "Together these used 10 vCPU-minutes."]}}